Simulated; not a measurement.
{"formula": "FeSiO3", "space_group": "Pbca", "property": "relaxed structure and ground state", "method": {"name": "B3LYP", "program": "dft", "in_general": "The crystal is relaxed with density functional theory in a plane-wave PAW code, using B3LYP, a hybrid functional that was fitted to molecules, with a fifth of exact exchange, with spin. DFT starts from a learned potential's guess (PET-MAD or PET-OMat) where that lies near the starting structure, and from the starting structure too where the guess goes far. A few collinear magnetic orders are tried wherever a moment survives, and the relaxation keeps the starting symmetry unless such an order lowers it. All this is at 0 K, for perfectly ordered crystals, without zero-point energy, spin–orbit coupling, a Hubbard U or long-range dispersion forces. Here r²SCAN relaxes each crystal first and searches its magnetic orders. B3LYP then relaxes it again on a coarser k-mesh, and its energy is corrected to the usual mesh by the change that r²SCAN shows between the two. In HSE06, where we tested it, that leaves an error of about 2 meV per atom in an insulator, and up to 20 in a metal. Where both functionals give a crystal no moments and a gap of over 0.15 eV, and r²SCAN shows that the coarser mesh displaces its structure, that is corrected in the same way."}, "values": {"volume_Å3_per_atom": 11.58, "density_g_per_cm3": 3.78, "formation_energy_eV_per_atom": -2.466, "band_gap_eV": 3.66, "least_direct_gap_eV": 3.66, "magnetic_order": "antiferromagnetic", "net_spin_moment_μB_per_formula_unit": 0.0, "largest_atomic_spin_moment_μB": 3.49}, "structure": {"cell": {"a": 5.367, "b": 18.568, "c": 9.3}, "sites": [["Fe", "8c", 0.0987, 0.1252, 0.1492], ["Fe", "8c", 0.0973, 0.1242, 0.499], ["Si", "8c", 0.0765, 0.7248, 0.6643], ["Si", "8c", 0.2333, 0.0247, 0.8328], ["O", "8c", 0.073, 0.6878, 0.1612], ["O", "8c", 0.0942, 0.6839, 0.5108], ["O", "8c", 0.044, 0.55, 0.7217], ["O", "8c", 0.1685, 0.1977, 0.7465], ["O", "8c", 0.2065, 0.5656, 0.9822], ["O", "8c", 0.2355, 0.5632, 0.3334]], "relaxed_in": "B3LYP", "starting_structure": "a measured one from the Crystallography Open Database", "before_relaxation": {"space_group": "Pbca", "cell": {"a": 5.239, "b": 18.417, "c": 9.073}, "sites": [["Fe", "8c", 0.1259, 0.1242, 0.1539], ["Fe", "8c", 0.1338, 0.1223, 0.5145], ["Si", "8c", 0.0486, 0.7276, 0.661], ["Si", "8c", 0.211, 0.0268, 0.8346], ["O", "8c", 0.039, 0.6847, 0.166], ["O", "8c", 0.06, 0.6881, 0.5039], ["O", "8c", 0.084, 0.5523, 0.7027], ["O", "8c", 0.182, 0.1977, 0.736], ["O", "8c", 0.193, 0.567, 0.9804], ["O", "8c", 0.215, 0.5611, 0.3374]]}}, "measured": ["Measured at an unlisted temperature: a = 5.239 Å, b = 18.417 Å and c = 9.073 Å (Hugh-Jones et al., Physics and Chemistry of Minerals, 1997; COD 9006422). That crystal was made under high pressure. The relaxed volume is 5.9% larger. In the measured cell, the relaxed fractional coordinates put every atom within 0.28 Å of its measured place."], "notes_on_the_results": {"notes": ["Relaxed FeSiO₃: space group Pbca, 80 atoms in the primitive cell, 11.58 Å³ per atom, 3.78 g/cm³", "Neighbours: Fe1 has 6 O at 2.11 to 2.30 Å [FeO₆ octahedron, angles 80 to 101°]. Fe2 has 5 O (4 at 1.97 to 2.11 and 1 at 2.70 Å) [1 more O at 3.04 Å]. Si1 and Si2 have 4 O at 1.62 to 1.65 Å [SiO₄ tetrahedron, angles 103 to 118°]. O1 and O6 have 1 Si at 1.62 to 1.63 Å and 3 Fe at 2.11 to 2.30 Å. O2 and O5 have 1 Si at 1.62 Å and 2 Fe at 1.97 to 2.18 Å. O3 has 2 Si at 1.64 and 1.65 Å (140° apart). O4 has 2 Si at 1.63 and 1.65 Å (144° apart) and 1 Fe at 2.70 Å. The shortest Fe–Si distance is 2.99 Å, Fe–Fe 3.01 Å and Si–Si 3.09 Å.", "Formation energy: −2.466 eV per atom, from ferromagnetic bcc Fe (space group Im-3m), Si (space group Fd-3m) and O₂ molecules.", "Magnetism: antiferromagnetic, with no net moment. Spins are parallel out to 3.27 Å, and opposed in all of the Fe2–Fe2 pairs at 4.73 Å and in all of the Fe1–Fe2 pairs at 4.86 Å. The spins form alternating (010) layers, 4.7 Å apart. The moments within atomic spheres, whose radii are about 0.4 of each atom's shortest bond and so grow with it, are Fe1 ±3.49, Fe2 ±3.31, O1 ±0.09, O2 ±0.08, O5 ±0.08, O6 ±0.09 μB. r²SCAN searched the magnetic orders from 79 collinear starts, and its best with opposed spins was then relaxed in B3LYP, as were parallel spins. In B3LYP it lies 1.3 meV per Fe below them. In r²SCAN itself, the best order with opposed spins lies 2.5 meV per Fe below parallel spins.", "r²SCAN had relaxed the crystal to 10.95 Å³ per atom.", "Band gap (B3LYP): 3.66 eV, direct, at Γ. On this structure r²SCAN's gap is 1.01 eV, and direct."]}, "run_times": {"this_calculation": ["The learned potential PET-OMat, first guess at the structure, which DFT may not use (80 atoms): 17 s on 4 vCPUs (AMD EPYC).", "r²SCAN single point, 88 runs (80 atoms): from 13 s (18 k-points, light settings) to 5.0 min (40 k-points, spin-polarised) on 16 vCPUs, summing to 1.8 h.", "r²SCAN relaxation (80 atoms, 24 k-points, spin-polarised, 10 steps): 2.7 min on 16 vCPUs (AMD EPYC).", "B3LYP single point, 2 runs (80 atoms, 4 k-points, spin-polarised): 93 s to 2.5 min each on 32 vCPUs (AMD EPYC).", "PBEsol+U single point, 4 runs (80 atoms, 6 k-points, spin-polarised): 82 s to 5.9 min each on 4 vCPUs, summing to 15 min.", "PBEsol+U search for the lowest filling of the orbitals, 2 runs (80 atoms, 6 k-points, spin-polarised, light settings): 4.0 to 4.7 min each on 16 vCPUs (AMD EPYC).", "B3LYP single point, 2 runs (80 atoms, 4 k-points, spin-polarised): 9.9 to 11 min each on 32 vCPUs (AMD EPYC).", "B3LYP relaxation, 2 runs (80 atoms, 4 k-points, spin-polarised, 9 steps): 6.5 to 15 min each on 32 vCPUs.", "r²SCAN single point with band energies, 2 runs (80 atoms, 40 k-points, spin-polarised): 4.0 min (bands at 23 k-points) and 18 min (bands at 27 k-points) on 16 vCPUs.", "B3LYP single point with band energies (80 atoms, 6 k-points, bands at 1 k-point, spin-polarised): 16 min on 32 vCPUs (Intel Xeon).", "Together these used 71 vCPU-hours."]}}